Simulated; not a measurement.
{"formula": "RuIr5Ga4", "space_group": "P4/mmm", "property": "relaxed structure and formation energy", "method": {"name": "r²SCAN", "program": "our DFT code", "known_error": "On alloys and other crystals with few anions or none in our tests, it missed measured formation enthalpies by 0.05 eV per atom and volumes by 1.5% on average. Its competing phases and elements may have used any of our builds. Put on one zero, their energies agreed within 0.13 meV per atom in nine of ten, but about one magnetic run in fifty ended in another state."}, "notes": ["A learned potential took the relaxation's first steps, and DFT finished it. No distortion of lower symmetry was looked for, except any that an order of spins or orbitals brings, so the crystal may be unstable against one.", "The values with spin–orbit coupling rest on a further run, with no atom moved. All the others leave it out. In our tests on six compounds, our DFT code and VASP differed by 0.01 eV per atom on average in the coupling's effect on the formation energy.", "The hull is built from a list of measured and predicted phases of these elements, in the same method. Most of those were relaxed by a learned potential and then loosely by DFT, which in a few left the potential's cell as it was.", "In our tests the cohesive energies of 22 transition metals missed by 0.4 eV per atom on average, and a compound carries its elements' errors in proportion.", "The states at the Fermi level are averaged over about 0.1 eV.", "A label such as Ir1 counts that element's sites, in the structure's order.", "The formation energy is relative to hcp Ru, fcc Ir and α-Ga.", "Our list of phases has no other structure of this formula, so none was compared."], "structure": {"cell": {"a": 2.84, "c": 17.252}, "sites": [["Ru", "1a", 0, 0, 0], ["Ir", "1d", 0.5, 0.5, 0.5], ["Ir", "2h", 0.5, 0.5, 0.1048], ["Ir", "2h", 0.5, 0.5, 0.3044], ["Ga", "2g", 0, 0, 0.2063], ["Ga", "2g", 0, 0, 0.4022]], "relaxed_in": "r²SCAN", "before_relaxation": {"source": "a calculated one from the Alexandria database", "space_group": "P4/mmm", "cell": {"a": 2.876, "c": 17.329}, "sites": [["Ru", "1a", 0, 0, 0], ["Ir", "1d", 0.5, 0.5, 0.5], ["Ir", "2h", 0.5, 0.5, 0.1049], ["Ir", "2h", 0.5, 0.5, 0.3049], ["Ga", "2g", 0, 0, 0.2071], ["Ga", "2g", 0, 0, 0.4024]]}}, "values": {"formation_energy_eV_per_atom": -0.293, "energy_above_hull_meV_per_atom": 88, "cohesive_energy_eV_per_atom": 5.62, "band_gap_eV": 0.0, "states_at_fermi_level_per_eV_per_atom": 0.46, "unenhanced_sommerfeld_coefficient_mJ_per_K2_per_mol_of_atoms": 1.08, "density_g_per_cm3": 16.0, "volume_Å3_per_atom": 13.92, "magnetic_order": "none", "formation_energy_with_spin_orbit_eV_per_atom": -0.276, "band_gap_with_spin_orbit_eV": 0.0, "states_at_fermi_level_with_spin_orbit_per_eV_per_atom": 0.47, "dimensions_of_bonding": 3, "is_polar": false, "nearest_neighbours_Å": {"Ir–Ga": 2.62, "Ru–Ir": 2.7}, "neighbours": {"Ru": "8 Ir at 2.70 Å and 4 Ru at 2.84 Å [cuboctahedron]", "Ir1": "8 Ga at 2.62 Å and 4 Ir at 2.84 Å [cuboctahedron]", "Ir2": "4 Ga at 2.66 Å, 4 Ru at 2.70 Å and 4 Ir at 2.84 Å [cuboctahedron]", "Ir3": "8 Ga (4 at 2.62 and 4 at 2.63 Å) and 4 Ir at 2.84 Å [cuboctahedron]", "Ga1": "8 Ir (4 at 2.63 and 4 at 2.66 Å) and 4 Ga at 2.84 Å [cuboctahedron]", "Ga2": "8 Ir at 2.62 Å and 4 Ga at 2.84 Å [cuboctahedron]"}, "shortest_distances_of_other_pairs_Å": {"Ru–Ga": 3.56}, "lowest_mixture_of_other_formulas": [{"formula": "RuIr5Ga6", "space_group": "Immm", "share_of_atoms": 0.8, "formation_energy_eV_per_atom": -0.467, "structure_is_from": "Alexandria"}, {"formula": "RuIr5", "space_group": "Cmmm", "share_of_atoms": 0.2, "formation_energy_eV_per_atom": -0.038, "structure_is_from": "Alexandria"}], "energy_above_that_mixture_meV_per_atom": 88}, "notes_on_the_results": {"notes": ["No lower state came from starting with parallel or opposed spins."]}, "run_times": {"relaxation_and_ground_state": ["The learned potential PET-MAD, first guess at the structure, which DFT may not use (10 atoms): 10 s on 4 vCPUs (AMD EPYC).", "Our DFT code, r²SCAN single point, 8 runs: from 13 s (10 atoms, 242 k-points, light settings) to 53 s (20 atoms, 121 k-points, spin-polarised, light settings) on 4 vCPUs (Intel Xeon), summing to 3.2 min.", "Our DFT code, r²SCAN single point, 3 runs (20 atoms, 144 k-points, spin-polarised, light settings): 15 to 35 s each on 16 vCPUs (Intel Xeon), summing to 65 s.", "Our DFT code, r²SCAN relaxation (10 atoms, 324 k-points, 6 steps): 11 s on 16 vCPUs (Intel Xeon).", "Our DFT code, r²SCAN single point with band energies (10 atoms, 392 k-points, bands at 175 k-points): 11 s on 16 vCPUs (Intel Xeon).", "Our DFT code, r²SCAN single point with density of states (10 atoms, 162 k-points, 1,296-point k-mesh for the density of states): 22 s on 4 vCPUs (Intel Xeon).", "Our DFT code, r²SCAN+SOC single point with density of states (10 atoms, 162 k-points, 1,296-point k-mesh for the density of states): 34 s on 16 vCPUs (Intel Xeon).", "Together these used 47 vCPU-minutes."]}}